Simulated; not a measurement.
{"formula": "NbCoB2", "space_group": "Pnma", "property": "surface energy and work function", "of": {"face": "(0 0 1)", "termination": "B, with Nb at 0.31 Å beneath it as cut"}, "method": {"name": "r²SCAN on a slab", "program": "dft", "known_error": "In our r²SCAN tests on four faces of Fe and Ni, work functions were 0.25 to 1.0 eV too low, and Fe's mean surface energy matched measurement; other magnets' are untested."}, "notes": ["The slab was started in the crystal's magnetic order, and no other was tried at the face.", "The surface stress is rough: in our test on one face of a metal, it went from 0.8 to 1.9 N/m with the mesh and the thickness.", "The moments are sizes, for each element's outermost atoms, however deep those lie. Each is within a sphere whose radius is about 0.4 of its atom's shortest bond, so a change in that bond at the face changes the value by that alone.", "The cut breaks 32.1 Nb–B (2.48 to 2.54 Å), 21.4 Nb–Co (2.71 Å) and 10.7 Co–B (2.07 Å) bonds per nm², for the two new faces together.", "The slab is bare and stoichiometric. A learned potential (PET-OMat) chose its cut and starting positions, from which r²SCAN relaxed it. A reconstruction may have been missed, and no other thickness was tried.", "The remaining notes are on the crystal's structure and ground state.", "A real form can lie above another if it is made at high pressure or temperature. DFT can also misrank two forms, as r²SCAN puts rutile above anatase, and hcp Co above bcc.", "r²SCAN puts the magnetic metals Cr, Fe and Co too low in energy beside many of their compounds, so one that has been made can seem unstable, most of all where that element is among its competing phases.", "r²SCAN can give a metal moments that are too large, or that the real one lacks, and can choose the wrong order."], "values": {"surface_energy_J_per_m2": 2.73, "work_function_eV": 4.6, "tensile_surface_stress_averaged_over_directions_N_per_m": 1.9, "outer_atoms_move_out_from_slab_middle_A": {"B": -0.09}, "moment_within_spheres_of_topmost_atoms_μB": {"Co": 1.56}, "their_moment_within_spheres_in_the_crystal_μB": {"Co": 1.12}}, "structure": {"cell": {"a": 6.061, "b": 3.082, "c": 8.213}, "sites": [["Nb", "4c", 0.1328, 0.25, 0.1323], ["Co", "4c", 0.4956, 0.25, 0.8871], ["B", "4c", 0.168, 0.25, 0.8302], ["B", "4c", 0.2425, 0.25, 0.4226]], "relaxed_in": "r²SCAN", "starting_structure": "a measured one from the Crystallography Open Database", "slab": {"atoms": 32, "thickness_A": 16.4, "surface_cell": {"a": 3.08, "b": 6.06, "gamma": 90.0}}}, "ground_state": {"method": "r²SCAN", "program": "dft", "energy_above_hull_meV_per_atom": 18, "magnetic_order": "antiferromagnetic"}, "notes_on_the_results": {"notes": ["The remaining notes are on the crystal's structure and ground state.", "The crystal lies 18 meV per atom above another structure of this formula, one from our own calculations in space group Pnma too but with its atoms arranged differently."]}, "run_times": {"this_property": ["The learned potential PET-OMat, first guess at the structure, which DFT may not use (16 atoms): 8 s on 4 vCPUs (AMD EPYC).", "The learned potential PET-OMat, screening and relaxations of candidate slabs, 4 runs (at most 96 atoms): from 51 s (1 face) to 2.2 min (13 faces) on 16 vCPUs, summing to 5.0 min.", "r²SCAN relaxation in a fixed cell, 5 runs (spin-polarised, cell with vacuum): from 50 s (32 atoms, 60 k-points, 5 steps) to 5.9 min (64 atoms, 36 k-points, 6 steps) on 16 vCPUs (AMD EPYC), summing to 14 min.", "r²SCAN single point, 9 runs (spin-polarised): from 56 s (16 atoms, 1,296 k-points) to 5.8 min (64 atoms, 72 k-points, cell with vacuum) on 16 vCPUs (AMD EPYC), summing to 20 min.", "Together these used 10 vCPU-hours.", "These runs were for 5 cuts of its faces together."]}}